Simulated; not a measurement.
{"formula": "Cd4TeSe3", "space_group": "P-43m", "property": "point defect", "of": {"defect": "Ho on Cd's site"}, "method": {"name": "r²SCAN+rVV10 supercell at one k-point, searched from several starting structures in PBEsol, corrected for its size, and set against HSE06's band edges, with the energies of the states that are stable or nearly so from a larger supercell of 96 atoms, with the 4f electrons of Ho held in the core, as many as Ho³⁺ has", "program": "VASP 6.6.1, with our DFT code for the band edges and the permittivity, and pydefect 0.10.1 for the correction", "known_error": "This sort of defect wasn't checked systematically, but donors' levels deeper than 0.1 eV were 0.4 eV from measured ones on average, and anion vacancies' 0.6 eV; any level at which the 4f shell of Ho gains or loses an electron is missing, and so is any charge that needs one; formation energies were 0.5 eV off for Schottky and Frenkel pairs, nearly all in halides, and a like calculation of neutral oxygen vacancies was 0.8 eV off; those tests had no larger supercell."}, "notes": ["Charges from +1 to −1 were calculated, in a supercell of 48 atoms whose images lie 10.7 Å apart. There, at one mean-value k-point, away from Γ, VASP relaxed nine defect structures with PBEsol, and then, with r²SCAN+rVV10, the best at each charge that the defect held. A relaxation stops, often at its first step in the second functional, once it is predicted to gain under 4 meV more in the first or 8 meV in the second, and that gain is counted. One that runs out of steps may have up to 50 meV left. The size correction (after Kumagai and Oba) uses a static permittivity of 10.2.", "The 4f electrons of Ho are held in the core, so any band edge, level or trapping that they would bring is left out.", "A DX centre isn't ruled out, since the search has missed that deep state of charge −1 in other such donors. Only the nearest neighbours are listed, so longer bonds may be left out.", "The remaining notes are on the crystal's structure and ground state.", "Without spin–orbit coupling, a narrow gap in r²SCAN+rVV10 of a compound of Sb, Te, Hg or Tl can be too wide as well as too narrow.", "With spin–orbit coupling a gap in r²SCAN+rVV10 is usually too narrow, so it needn't be nearer the real one than the gap without."], "caution": "Some of these results are doubtful; see the notes after them.", "values": {"host_band_gap_eV": 1.4, "stable_charges": [1, 0], "further_charges_may_be_stable": true, "transition_levels": [{"charges": "+1/0", "above_valence_band_eV": 1.39, "below_conduction_band_eV": 0.01, "kind": "shallow donor"}], "formation_energy_with_fermi_level_at_valence_band_top_eV": {"+1": -0.11, "0": 1.27}, "formation_energy_with_fermi_level_in_mid_gap_eV": 0.59, "growth_for_these_energies": {"favours_the_defect": "most", "chemical_potentials_from_elements_at_0_K_eV": {"Ho": -3.3, "Cd": 0.0}, "in_equilibrium_with": ["the phases into which the crystal would decompose, in its place", "elemental Cd", "solid CdTe from the Materials Project", "solid Ho₂Se₃ from the Materials Project"]}}, "structure": {"cell": {"a": 6.206}, "sites": [["Cd", "4e", 0.2589, 0.2589, 0.2589], ["Te", "1a", 0, 0, 0], ["Se", "3c", 0, 0.5, 0.5]], "relaxed_in": "r²SCAN+rVV10", "starting_structure": "an ordered model of a disordered alloy, made by putting other elements into a structure from the Materials Project or the Crystallography Open Database and relaxing it with the learned potential PET-OMat"}, "ground_state": {"method": "r²SCAN+rVV10", "program": "our DFT code", "energy_above_hull_meV_per_atom": 11, "magnetic_order": "none"}, "notes_on_the_results": {"notes": ["Aligned by the mean electrostatic potential, HSE06's valence-band top lies 0.25 eV below r²SCAN+rVV10's, and its conduction-band bottom 0.23 eV above r²SCAN+rVV10's, whose gap is 0.92 eV with the supercell's settings. These values leave out spin–orbit coupling, which narrows the ground state's gap by 0.16 eV. Unless it is said below, a deep level stays put while those edges move, so its depth changes by that edge's shift.", "With r²SCAN+rVV10, VASP also relaxed the states that are stable or nearly so in a larger supercell, of 96 atoms whose images lie 15.2 Å apart, and corrected them likewise. That changed their energies by −0.03 eV at +1. The results include those changes, while the structures and any other state's energy are the first cell's. Counting from the valence-band top, the first cell alone gave (+1/0) shallow, about 0.014 eV from the conduction-band bottom by a hydrogen-like model.", "The level (+1/0) is shallow: no deeper state of its electron was found by a search that began in PBEsol, and a hydrogen-like model with a calculated band mass of 0.11 free-electron masses binds it by roughly 0.014 eV.", "At a charge of +1, it has 3 Se at 2.71 Å and 1 Te at 2.91 Å, where Cd had 3 Se at 2.66 Å and 1 Te at 2.78 Å.", "These energies put the crystal 11 meV per atom above its competing phases of other formulas, which is within the functional's error, so it is taken as level with them, which narrows the chemical potentials' range or fixes them.", "With the Fermi level at the valence-band top, the formation energy is 3.94 eV at a charge of −1. By these runs that charge is never stable, and in a larger cell the defect may not keep it.", "With the Fermi level less than 0.11 eV above the valence-band top its energy is below zero, so it would form until it had pushed the Fermi level back.", "Another form of this crystal is 3 meV per atom lower, so this one may be unstable to a distortion that this supercell can't hold."]}, "run_times": {"this_property": ["Our DFT code, r²SCAN single point, 2 runs (8 atoms): 8 s (54 k-points) and 12 s (256 k-points) on 4 vCPUs (AMD EPYC).", "Our DFT code, r²SCAN single point with band energies, 3 runs (8 atoms, 5×5×5 k-mesh): from 9 s (bands at 2 k-points) to 17 s (bands at 36 k-points) on 4 vCPUs (AMD EPYC), summing to 36 s.", "Our DFT code, HSE06 single point with band energies (8 atoms, 54 k-points, bands at 1 k-point): 26 s on 16 vCPUs (AMD EPYC).", "Our DFT code, r²SCAN DFPT Γ-point phonons, permittivity and Born charges with their ground state (8 atoms, 5×5×5 k-mesh, 7×7×7 k-mesh for the density and further k-points of its own for the field's response): 76 s on 16 vCPUs (AMD EPYC).", "pydefect, finite-size charge corrections, 9 runs: 2 to 3 s each on 4 vCPUs, summing to 19 s.", "Its runs, timed or not, include those on the perfect crystal, and any on an element, but not those behind its hull of competing phases."]}}